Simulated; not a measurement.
{"formula": "ZnS", "space_group": "P3m1", "property": "elastic stiffness", "method": {"name": "r²SCAN, from the stresses under strains of about 1% with the atoms relaxed, at 0 K", "program": "dft", "known_error": "In our tests of r²SCAN on semiconductors and insulators without moments, the bulk modulus was typically 6% from the measured one (167 crystals), and the shear modulus 4%, mostly too high (57)."}, "notes": ["The constants are the independent ones, in Voigt's notation, with x along a and y in the plane of a and b.", "The first three moduli are a polycrystal's, as Hill's means of Reuss's and Voigt's bounds, and they give the sound speeds and the Debye temperature. The hydrostatic bulk modulus is a single crystal's, in the limit of zero pressure. The minimum conductivity is Cahill's estimate of what vibrations alone would carry in the same solid fully disordered, at high temperature, and isn't the crystal's.", "An elastically stable crystal can still have unstable vibrations.", "The remaining notes are on the crystal's structure and ground state.", "The gap in r²SCAN is typically 20 to 30% too narrow, by our tests."], "values": {"bulk_modulus_GPa": 78.4, "shear_modulus_GPa": 35.6, "young_modulus_GPa": 92.7, "poisson_ratio": 0.3, "elastically_stable": true, "elastic_constants_GPa": {"C11": 129, "C12": 59.7, "C13": 45.0, "C33": 148, "C44": 30.4, "C14": 0.0}, "density_g_per_cm3": 4.13, "hydrostatic_bulk_modulus_GPa": 78.4, "bulk_modulus_bounds_GPa": [78.4, 78.4], "shear_modulus_bounds_GPa": [34.9, 36.2], "universal_anisotropy_index": 0.18, "bulk_over_shear_modulus": 2.2, "young_moduli_along_x_y_z_GPa": [97.1, 97.1, 127], "linear_compressibilities_along_x_y_z_per_TPa": [4.31, 4.31, 4.14], "longitudinal_sound_speed_km_per_s": 5.52, "transverse_sound_speed_km_per_s": 2.93, "mean_sound_speed_km_per_s": 3.28, "debye_temperature_K": 362, "minimum_lattice_thermal_conductivity_W_per_m_K": 0.87}, "measured": ["Measured on ZnS (phase not stated): Debye temperature 336 K.", "Measured on ZnS (phase not stated): Debye temperature 336 K (from elastic constants extrapolated to 0 K).", "Measured on ZnS (phase not stated): Debye temperature 315 K (calorimetric, low-temperature limit).", "Measured on ZnS (phase not stated): Poisson's ratio 0.29 (FLIR grade).", "Measured on ZnS (F-43m): Poisson's ratio 0.318 (isotropic average of measured elastic constants).", "Measured on ZnS (phase not stated): Poisson's ratio 0.3.", "Measured on ZnS (F-43m): Young's modulus 73.8 GPa (multispectral grade, hot isostatically pressed).", "Measured on ZnS (F-43m): Young's modulus 74.5 GPa (Cleartran).", "Measured on ZnS (F-43m): Young's modulus 74.5 GPa (Cleartran grade).", "Measured on ZnS (phase not stated): bulk modulus 76.37 GPa.", "Measured on ZnS (zincblende, F-43m): bulk modulus 77 GPa.", "Measured on ZnS (phase not stated): bulk modulus 77.6 GPa.", "Measured on ZnS (wurtzite, P63mc): density 4.1 g/cm³ (synthetic).", "Measured on ZnS (phase not stated): density 4 g/cm³.", "Measured on ZnS (sphalerite, F-43m): longitudinal speed of sound 5.31 km/s (mean value for mineral).", "Measured on ZnS (F-43m): longitudinal speed of sound 5.4 km/s (from the elastic moduli and density).", "Measured on ZnS (F-43m): longitudinal speed of sound 5.398 km/s (295 K, Voigt-Reuss-Hill average of measured elastic constants).", "Measured on ZnS (phase not stated): shear modulus 33 GPa (ceramic, 293 K, polycrystal average computed from measured single-crystal data).", "Measured on ZnS (cubic, F-43m): shear modulus 33 GPa (polycrystal, 293 K).", "Measured on ZnS (cubic, F-43m): shear modulus 33 GPa (polycrystal, 293 K, isotropic average from single-crystal data).", "Measured on ZnS (F-43m): transverse speed of sound 2.78 km/s (from the shear modulus and density).", "Measured on ZnS (F-43m): transverse speed of sound 2.776 km/s (295 K, Voigt-Reuss-Hill average of measured elastic constants)."], "structure": {"cell": {"a": 3.809, "c": 43.623}, "sites": [["Zn", "1a", 0, 0, 0], ["Zn", "1a", 0, 0, 0.143], ["Zn", "1a", 0, 0, 0.2861], ["Zn", "1a", 0, 0, 0.4291], ["Zn", "1a", 0, 0, 0.6431], ["Zn", "1a", 0, 0, 0.786], ["Zn", "1b", "1/3", "2/3", 0.0714], ["Zn", "1b", "1/3", "2/3", 0.2145], ["Zn", "1b", "1/3", "2/3", 0.3576], ["Zn", "1b", "1/3", "2/3", 0.5718], ["Zn", "1b", "1/3", "2/3", 0.8573], ["Zn", "1c", "2/3", "1/3", 0.5004], ["Zn", "1c", "2/3", "1/3", 0.7145], ["Zn", "1c", "2/3", "1/3", 0.9287], ["S", "1a", 0, 0, 0.0535], ["S", "1a", 0, 0, 0.1966], ["S", "1a", 0, 0, 0.3396], ["S", "1a", 0, 0, 0.4826], ["S", "1a", 0, 0, 0.6966], ["S", "1a", 0, 0, 0.8395], ["S", "1b", "1/3", "2/3", 0.125], ["S", "1b", "1/3", "2/3", 0.2681], ["S", "1b", "1/3", "2/3", 0.4112], ["S", "1b", "1/3", "2/3", 0.6253], ["S", "1b", "1/3", "2/3", 0.9108], ["S", "1c", "2/3", "1/3", 0.5539], ["S", "1c", "2/3", "1/3", 0.7681], ["S", "1c", "2/3", "1/3", 0.9822]], "relaxed_in": "r²SCAN", "starting_structure": "a calculated one from the Materials Project"}, "ground_state": {"method": "r²SCAN", "program": "dft", "energy_above_hull_meV_per_atom": 0, "magnetic_order": "none"}, "run_times": {"this_property": ["r²SCAN relaxation in a fixed cell for the elastic constants, 5 runs (28 atoms, 64 k-points): from 13 s (1 step) to 68 s (3 steps) on 16 vCPUs (AMD EPYC), summing to 3.9 min."]}}